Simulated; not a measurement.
{"formula": "La3In4Ge", "space_group": "I4/mcm", "property": "orbital make-up of the electronic states", "method": {"name": "r²SCAN, with Löwdin's projections of the states", "program": "our DFT code", "known_error": "In our tests on 61 crystals, our DFT code and VASP agreed within 0.05 eV on a centre and 1 point on a share nine times in ten, but another choice of orbitals often changes a share by 10 to 60% of itself, and typically moves a centre by 0.1 eV, or by 0.3 for an early metal's d and 0.7 for a metal's p."}, "notes": ["Our DFT code projects the states on free atoms' orbitals, made orthogonal by Löwdin's method, and our own script averages over energy, so counts and shares are approximate.", "A shell's centre is the mean energy of the middle 80% of its filled states, over all its element's atoms, and its marks are the means around their 10% and 90% points. Its count includes its share of the bonds, so a formally empty shell has one too.", "Energies are from the Fermi level, and states are counted down to −12 eV, or −17 for La 5d, In 5s, In 5p, Ge 4s and Ge 4p. A shell may have gaps between its marks, so its centre is a mean and needn't be a level. Weight in a distant band can pull a mark far out, and the centre too.", "Densities of states are of both spins, and are converged to about 5%, except beside narrow peaks and in dips. Those at the Fermi level are averaged over about 0.1 eV, so beside a steep edge they take in its tail.", "The rest of the states lies in shells that aren't named, such as most elements' outer s, or in no orbital, as between the atoms. Most metals' empty p shells aren't projected on, so their neighbours' counts and shares take in part of that weight.", "The d shell of La is wide enough to take in part of the neighbours' states, so its weight in the filled states and at the Fermi level can be too high.", "The f shell of La is empty in the free atom, so its count is mixed in from other states, and its weight in the filled states and at the Fermi level depends much on the projection.", "These states are calculated without spin–orbit coupling, which would split In 5p."], "values": {"filled_shells": {"La 5d": {"electrons_per_atom": 2.2, "centre_eV": -1.63, "lower_mark_eV": -5.8, "upper_mark_eV": -0.2}, "La 4f": {"electrons_per_atom": 0.1, "centre_eV": -1.0, "lower_mark_eV": -3.9, "upper_mark_eV": -0.1}, "In 5s": {"electrons_per_atom": 1.1, "centre_eV": -5.2, "lower_mark_eV": -7.6, "upper_mark_eV": -2.6}, "In 5p": {"electrons_per_atom": 2.0, "centre_eV": -1.96, "lower_mark_eV": -6.2, "upper_mark_eV": -0.4}, "Ge 4s": {"electrons_per_atom": 1.4, "centre_eV": -7.51, "lower_mark_eV": -8.0, "upper_mark_eV": -6.4}, "Ge 4p": {"electrons_per_atom": 2.7, "centre_eV": -1.27, "lower_mark_eV": -2.7, "upper_mark_eV": -0.3}}, "states_at_the_fermi_level_per_eV_per_atom": 0.72, "mean_states_per_eV_per_atom_in_ranges_from_the_fermi_level": {"−1.5 to 0 eV": 0.91, "−0.3 to 0 eV": 0.71, "0 to 0.3 eV": 0.49, "0 to 1.5 eV": 0.48}, "shares_at_the_fermi_level_percent": {"La 5d": 43, "In 5p": 30, "Ge 4p": 16, "La 4f": 6, "In 5s": 2, "the rest": 3}, "states_at_the_fermi_level_per_eV_per_atom_of_its_element": {"La 5d": 0.83, "La 4f": 0.11, "In 5s": 0.036, "In 5p": 0.43, "Ge 4s": 0.004, "Ge 4p": 0.9}}, "structure": {"cell": {"a": 8.683, "c": 12.168}, "sites": [["La", "4a", 0, 0, 0.25], ["La", "8h", 0.166, 0.666, 0], ["In", "16l", 0.1423, 0.6423, 0.3149], ["Ge", "4c", 0, 0, 0]], "relaxed_in": "r²SCAN", "starting_structure": "a calculated one from the Materials Project"}, "ground_state": {"method": "r²SCAN", "program": "our DFT code", "energy_above_hull_meV_per_atom": 10, "magnetic_order": "none"}, "notes_on_the_results": {"notes": ["Within 1.5 eV of the Fermi level the density of states, per eV and atom and averaged over about 0.1 eV, is highest (1.24) at −0.95 eV. It stays above half of that from −1.43 to +0.08 eV. Within 1.5 eV of the Fermi level it is lowest (0.15) at +0.85 eV."]}, "run_times": {"this_property": ["Our DFT code, r²SCAN single point with density of states (16 atoms, 6×6×6 k-mesh, 11×11×11 k-mesh for the density of states): 58 s on 16 vCPUs (AMD EPYC)."]}}